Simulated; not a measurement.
{"series": "Loss of I from NbIₙ as a radical, in the gas", "what_changes": "the number of ligands, n", "about": "These values are gathered from the members' own records, and the series may have further members that aren't given here. A pair of members is compared in the methods that have both. The methods disagree on it if two put it in opposite orders, each by more than any stated margin, and it's otherwise too close to tell if one is within that margin. Signs are counted likewise. A percentage is null where the mean size is within the margin. Agreement between methods doesn't show that they're right.", "quantities": [{"quantity": "the reaction's enthalpy at 298 K, in kJ/mol", "methods_and_checks": ["Single points, in Gaussian bases, on PBE0-D3(BJ) structures, with shared vibrational and spin–orbit terms. CCSD(T) is in a triple-zeta basis, with MP2's correction to quadruple zeta. A member may never have been made. The check that follows covers only the members that are marked as within it. On 30 measured transition metals' bond enthalpies (nearly all to F, Cl or methyl, and none of them to Zr or Hf), ωB97M-V is off by a mean of 18 kJ/mol (4.8%), and passes the marks that were set beforehand."], "members": [{"member": "NbI5", "note": "ωB97M-V's reaction energy is 37 kJ/mol below CCSD(T)'s 159 (both electronic), so the main value is unsure.", "ωB97M-V": 93.6, "PBE0-D3(BJ)": 133.0, "r²SCAN-D4": 139.8, "ωB97M(2)": 138.0, "CCSD(T)": 131.1}, {"member": "NbI4", "note": "ωB97M-V's reaction energy is 27 kJ/mol below CCSD(T)'s 306 (both electronic), so the main value is unsure.", "ωB97M-V": 246.5, "PBE0-D3(BJ)": 273.1, "r²SCAN-D4": 278.4, "ωB97M(2)": 279.0, "CCSD(T)": 273.2}, {"member": "NbI3", "ωB97M-V": 269.2, "PBE0-D3(BJ)": 284.0, "r²SCAN-D4": 288.8, "ωB97M(2)": 284.8, "CCSD(T)": 282.9}, {"member": "NbI2", "note": "ωB97M-V's reaction energy is 30 kJ/mol below CCSD(T)'s 388 (both electronic), so the main value is unsure.", "ωB97M-V": 326.7, "PBE0-D3(BJ)": 337.0, "r²SCAN-D4": 336.8, "ωB97M(2)": 356.6, "CCSD(T)": 356.8}, {"member": "NbI", "note": "Nb has a degenerate ground state, whose spin–orbit lowering (about 8 kJ/mol to first order) is treated only roughly, and may be missed in part or wholly. Every method shares that error.", "ωB97M-V": 291.3, "PBE0-D3(BJ)": 298.1, "r²SCAN-D4": 297.6, "ωB97M(2)": 308.0, "CCSD(T)": 304.2}], "agreement": {"margin": 4.0, "all methods": {"on_each_member's_sign": {"agree": 5, "disagree": 0}, "on_each_pair's_order": {"agree": 10, "disagree": 0}}, "PBE0-D3(BJ) against ωB97M-V": {"on_each_member's_sign": {"agree": 5, "disagree": 0}, "on_each_pair's_order": {"agree": 10, "disagree": 0}, "mean_difference": 19.6, "mean_absolute_difference_as_percent_of_the_mean_size": 8.0, "mean_absolute_difference_in_changes_between_members_as_percent_of_their_mean_size": 15.9}, "r²SCAN-D4 against ωB97M-V": {"on_each_member's_sign": {"agree": 5, "disagree": 0}, "on_each_pair's_order": {"agree": 10, "disagree": 0}, "mean_difference": 22.8, "mean_absolute_difference_as_percent_of_the_mean_size": 9.3, "mean_absolute_difference_in_changes_between_members_as_percent_of_their_mean_size": 19.9}, "ωB97M(2) against ωB97M-V": {"on_each_member's_sign": {"agree": 5, "disagree": 0}, "on_each_pair's_order": {"agree": 10, "disagree": 0}, "mean_difference": 27.8, "mean_absolute_difference_as_percent_of_the_mean_size": 11.3, "mean_absolute_difference_in_changes_between_members_as_percent_of_their_mean_size": 14.4}, "CCSD(T) against ωB97M-V": {"on_each_member's_sign": {"agree": 5, "disagree": 0}, "on_each_pair's_order": {"agree": 10, "disagree": 0}, "mean_difference": 24.2, "mean_absolute_difference_as_percent_of_the_mean_size": 9.9, "mean_absolute_difference_in_changes_between_members_as_percent_of_their_mean_size": 12.8}}}, {"quantity": "the length of the bond that breaks, in Å", "methods_and_checks": ["Relaxed in PBE0-D3(BJ), in the DFT code. On 33 measured gas-phase bond lengths, PBE0-D3(BJ) is off by a mean of 0.009 Å (0.5%), and passes the marks that were set beforehand."], "members": [{"member": "NbI5", "PBE0-D3(BJ)": 2.694}, {"member": "NbI4", "PBE0-D3(BJ)": 2.613}, {"member": "NbI3", "PBE0-D3(BJ)": 2.63}, {"member": "NbI2", "PBE0-D3(BJ)": 2.644}, {"member": "NbI", "PBE0-D3(BJ)": 2.643}]}]}